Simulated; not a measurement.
{"formula": "Cu2Cd0.1Zn0.9GeTe4", "space_group": "I-42m", "property": "random alloy", "of": {"alloy": "Cu2Cd1-xZnxGeTe4", "x": 0.9}, "method": {"name": "r²SCAN+rVV10 on a special quasirandom cell of 80 atoms, at 0 K and without the entropy of mixing; the gap is HSE06's without spin–orbit coupling, self-consistent on one k-point, plus what a dense mesh adds in the end members, and with degenerate band edges averaged", "program": "The DFT code, and icet 4.0 for the arrangement", "known_error": "In our tests on 80 compounds of Cu or Ag, HSE06 missed the measured gap by 0.35 eV on average, and was usually too narrow."}, "notes": ["The gap with spin–orbit coupling is HSE06's, less the 0.16 eV that the coupling takes from the end members' gaps in r²SCAN+rVV10, in proportion.", "In our tests two codes' mixing energies differed by up to 1.3 meV per atom, which here would be 0.12 eV in the interaction parameter.", "The cell holds a single Cd atom, so it shows an isolated impurity and no clusters.", "The distances are means over each shared site's 4 nearest atoms.", "The formation energy is relative to fcc Cu, hcp Zn, hcp Cd, diamond Ge and trigonal Te.", "Coordinates of k are in the reciprocal axes of the conventional cell."], "values": {"band_gap_eV": 0.41, "band_gap_with_spin_orbit_eV": 0.25, "gap_type": "indirect", "valence_top_at": "Γ", "conduction_bottom_at": "zone-boundary point k = (0.5, 0.5, 0)", "least_direct_gap_eV": 0.55, "bowing_at_this_x_eV": 0.06, "end_members_gaps_in_this_structure_eV": {"Cu2CdGeTe4": 0.68, "Cu2ZnGeTe4": 0.39}, "mixing_energy_meV_per_atom": 0.5, "interaction_parameter_eV_per_shared_site": 0.041, "formation_energy_eV_per_atom": -0.203, "density_g_per_cm3": 6.02, "volume_Å3_per_atom": 26.9, "volume_above_vegards_law_percent": 0.0, "mean_nearest_neighbour_distances_Å": {"Cd–Te": 2.81, "Zn–Te": 2.65}}, "structure": {"cell": {"a": 6.011, "c": 11.915}, "sites": [["Cu", "4d", 0, 0.5, 0.25], [{"Cd": 0.1, "Zn": 0.9}, "2a", 0, 0, 0], ["Ge", "2b", 0, 0, 0.5], ["Te", "8i", 0.2474, 0.2474, 0.3669]], "relaxed_in": "r²SCAN+rVV10", "starting_structure": "one between the relaxed Cu2CdGeTe4 and Cu2ZnGeTe4, both begun in the structure of Cu2CdGeTe4, which is a calculated one from the Materials Project"}, "ground_state": {"method": "r²SCAN+rVV10", "program": "dft", "energy_above_hull_meV_per_atom": 14}, "notes_on_the_results": {"notes": ["Among measured and predicted phases the hull is of Cu3GeTe4 (I-42m), ZnTe (F-43m), GeTe (R-3m) and CdTe (F-43m), and lies 14 meV per atom below the end members in this structure, from which the mixing energy is taken.", "The structure is the supercell's average, in Cu2CdGeTe4's symmetry, and the atoms lie up to 0.14 Å from its sites. A learned potential took the relaxation's first steps, and DFT finished it."]}, "run_times": {"this_property": ["r²SCAN+rVV10 single point, 6 runs (8 atoms): from 6 s (36 k-points, spin-polarised) to 19 s (200 k-points) on 4 vCPUs, summing to 72 s.", "r²SCAN+rVV10 relaxation (8 atoms, 75 k-points, 5 steps): 19 s on 4 vCPUs (Intel Xeon).", "r²SCAN+rVV10 single point with band energies, 4 runs (8 atoms, 5×5×5 k-mesh): from 13 s (bands at 7 k-points) to 24 s (bands at 70 k-points) on 4 vCPUs, summing to 72 s.", "r²SCAN+rVV10+SOC single point with band energies (8 atoms, 75 k-points, bands at 9 k-points): 59 s on 4 vCPUs (Intel Xeon Platinum 8488C).", "r²SCAN+rVV10+SOC single point with density of states (8 atoms, 75 k-points, 600-point k-mesh for the density of states): 3.8 min on 4 vCPUs (Intel Xeon 6975P-C).", "The learned potential PET-MAD, first guess at the structure, which DFT may not use (8 atoms): 11 s on 4 vCPUs (AMD EPYC).", "r²SCAN+rVV10 single point, 7 runs (8 atoms): from 17 s (147 k-points, light settings) to 42 s (432 k-points) on 4 vCPUs (Intel Xeon), summing to 3.3 min.", "r²SCAN+rVV10 relaxation, 2 runs: 9 s (8 atoms, 200 k-points, 5 steps) and 90 s (80 atoms, 2×2×2 k-mesh, 4 steps) on 16 vCPUs.", "r²SCAN+rVV10 single point with band energies, 3 runs: from 17 s (8 atoms, 200 k-points, bands at 112 k-points) to 59 s (80 atoms, 1 k-point, bands at 2 k-points) on 16 vCPUs, summing to 96 s.", "r²SCAN+rVV10 single point with band energies, 3 runs (8 atoms): from 9 s (10 k-points, bands at 2 k-points) to 30 s (200 k-points, bands at 14 k-points) on 4 vCPUs (Intel Xeon), summing to 49 s.", "The learned potential PET-MAD, relaxations of the shaken end members, with the choice of their supercell (80 atoms): 44 s on 4 vCPUs (AMD EPYC).", "HSE06 single point with band energies, 4 runs (8 atoms, bands at 2 k-points): from 12 s (10 k-points) to 33 s (75 k-points) on 16 vCPUs, summing to 84 s.", "icet and the learned potential PET-MAD, search for a special quasirandom structure, and its relaxation to start DFT from (80 atoms): 40 s on 4 vCPUs (AMD EPYC).", "r²SCAN+rVV10+SOC single point with band energies, 2 runs (8 atoms, 10 k-points, bands at 2 k-points): 21 to 25 s each on 4 vCPUs (Intel Xeon).", "HSE06 single point with unfolded bands (80 atoms, 1 k-point, bands at 2 k-points): 51 min on 32 vCPUs (Intel Xeon).", "Together these used 29 vCPU-hours.", "Of these, the runs added for a random alloy's supercell (methods run: r²SCAN+rVV10, a learned potential, HSE06, r²SCAN+rVV10+SOC) used 29 vCPU-hours.", "A calculation may also rest on runs that weren't added for it.", "Its runs, timed or not, include those on its pure end members."]}}